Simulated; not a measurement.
{"formula": "Ni3(BO3)2", "space_group": "Pnnm", "property": "barrier to an ion's migration", "of": {"ion": "Ni", "charge": 2, "mechanism": "vacancy", "path": "the easiest"}, "method": {"name": "HSE06 in a supercell, on paths from nudged elastic bands in the learned potential PET-OMat", "program": "The DFT code, with UPET 0.3.1 and ASE 3.30 for the paths", "known_error": "In our tests on 21 barriers of charged defects in insulators, nearly all of them vacancies, HSE06 missed the measured one by 0.16 eV on average and was too low in 17, where r²SCAN missed by 0.13 eV; none of those tests was on a magnet."}, "notes": ["The barrier is the least energy, above the lowest form of one isolated vacancy, at which the hops that were found join into an endless path. The energy to make the vacancy, its binding to other defects, and zero-point motion are left out.", "The potential's own figures and the size corrections come from structures that the learned potential PET-OMat relaxed and DFT didn't. The potential was trained on PBE, and has no notion of charge.", "Each energy has its own size correction, for the strain between the defect and its periodic copies, which the potential finds in a cell of 264 atoms. By a sum over point charges, the charge's interaction with its copies makes the barrier too high by about 0.7 eV divided by the static permittivity, which wasn't calculated.", "HSE06 samples the supercell's whole zone with one special k-point.", "An element's sites are numbered in the order in which the structure lists them.", "The search follows a limited number of forms and hops, and can miss a lower path.", "Fixed settings of the search for hops, unless a run says otherwise: BFGS relaxes the defect's forms to 0.015 eV/Å or for 150 steps, whichever comes first. Each hop is first relaxed halfway along, in up to 5 of the roomiest ways past the atoms in between. Only hops that may bear on a barrier, and a few more, get a band, by one of those ways. Another way gets one only if its middle lies below that band's top, so a lower way can be missed. A band starts with 5 to 9 images between its ends, and has springs of 1 eV/Å² and the improved tangent. FIRE moves it to 0.3 eV/Å or for 25 steps, and then, with its top image climbing and looser limits for the others, to 0.04 eV/Å or for 80 steps. A band that passes a resting place is split there. A top image that hasn't settled is then moved on its own, by BFGS. A hop is given up if its ends relax to other places, if over 0.12 eV/Å is left on its top image, or if an atom jumps over 2.2 Å between images. In a larger cell BFGS relaxes each form and saddle to 0.01 eV/Å or for 110 steps, with a saddle kept from moving along its unstable mode, or along its band if none is found. It counts as lost there if its fastest atom's distance to one of its 4 nearest neighbours changes by over 0.3 Å. Any band still running 120 minutes into the search is stopped, and so is any relaxation at 180 minutes.", "Fixed settings of the denser bands in PET-OMat: up to 12 hops that still have no saddle, and may decide the easiest path or the barrier that was asked for, get such bands from two starts, and keep the lower. Those have 7 to 35 images between their ends, whatever number the run has set, and springs of 5 eV/Å². FIRE moves them whole for up to 250 steps, and only then do their top images climb, by BFGS. They are given up 220 minutes into the search, and in this potential the search's other two limits on time are 180 minutes longer than usual.", "Fixed settings of DFT's correction of a hop: it takes up to 10 quasi-Newton steps, which start from the potential's force constants and move no atom over 0.2 Å. They end once the next is predicted to change the energy by under 0.02 eV, or 0.06 after the last that is allowed, and that change is added. A saddle whose first forces reach 0.15 eV/Å (rms) is also tested by a step off it, if any step is left. HSE06 takes its own such steps after the semilocal functional's, from that one's geometry and force constants wherever it has settled the cell.", "The remaining notes are on the crystal's structure and ground state.", "In our tests on oxides of divalent Mn or Ni, the gap in r²SCAN with a U was mostly too narrow, by up to 1.8 eV.", "r²SCAN+U can choose the wrong magnetic order, or give one to a crystal that really has none."], "caution": "Some of these results are doubtful; see the notes after them.", "values": {"barrier_eV": 1.8, "path_crosses_the_crystal": "along a", "hops_calculated_in_DFT": [{"between": "Ni1 and Ni2", "length_Å": 3.45, "direction": "in the ac plane", "saddle_above_the_lowest_form_eV": 1.8}, {"between": "Ni1 and Ni2", "length_Å": 3.11, "direction": "in the bc plane", "saddle_above_the_lowest_form_eV": 1.93}], "neighbours_of_the_moving_ion": {"at_the_limiting_saddle": "3 O at 1.90 to 2.03 Å, 1 more O at 2.26 Å and 3 B at 2.55 to 2.74 Å", "nearest_other_atom_there": "O at 2.60 Å", "nearest_O_there_had_they_not_moved": "1.68 to 2.08 Å", "nearest_O_when_it_is_on_its_lattice_site": "6 at 2.03 to 2.13 Å"}, "size_correction_in_the_barrier_eV": -0.04, "by_the_learned_potential_alone": {"barrier_eV": 1.81, "energies_along_the_limiting_hop_without_size_correction_eV": [0.0, 0.42, 1.16, 1.57, 1.73, 1.73, 1.85, 1.34, 1.07], "limiting_hop_bows_by_Å": 0.6}}, "structure": {"cell": {"a": 4.467, "b": 5.408, "c": 8.311}, "sites": [["Ni", "2a", 0, 0, 0], ["Ni", "4f", 0, 0.5, 0.1837], ["B", "4g", 0.4577, 0.254, 0], ["O", "4g", 0.2469, 0.6762, 0], ["O", "8h", 0.2007, 0.7019, 0.3598]], "relaxed_in": "r²SCAN+U (U = 2.4 eV on Ni)", "starting_structure": "a measured one from the Crystallography Open Database"}, "ground_state": {"method": "r²SCAN+U", "program": "dft", "energy_above_hull_meV_per_atom": 0, "magnetic_order": "antiferromagnetic"}, "notes_on_the_results": {"notes": ["The supercell has 88 atoms and repeats every 8.9 Å, with the crystal's lattice held. The vacancy is made by removing Ni²⁺, against a uniform background charge, so no polaron goes with it. The lattice is r²SCAN+U's, and HSE06's own could give another barrier. The potential has no notion of charge, so its own energies may be those of another charge.", "As the potential relaxes it, without DFT, the vacancy is lowest at Ni1. It is 1.13 eV higher at Ni2.", "For comparison, r²SCAN+U by the DFT code puts the limiting saddle 1.73 eV above the same form of the vacancy, with the same correction for the cell's size, where HSE06 has 1.80.", "The supercell's net moment is 2.0 μB with the vacancy at rest, and 2.0 at the saddle, where the moving Ni has 1.7. Each was started from one pattern of spins, and other states of the spins or orbitals, which weren't searched, could shift the barrier. Hops that differ only in the spins of their two sites count as one, so another of them may be lower.", "On the vacancy as r²SCAN+U had relaxed it, HSE06 found forces of 0.12 eV/Å (rms), and took 1 step, which moved atoms by up to 0.02 Å. On the saddle as r²SCAN+U had relaxed it, HSE06 found forces of 0.15 eV/Å (rms), and took 1 step, which moved atoms by up to 0.04 Å.", "Of 6 candidate hops, the potential has a finished band for 2. Those with no finished band include one from Ni2 to Ni2, of 3.68 Å, whose roughly relaxed middle lies at 3.04 eV.", "HSE06's barrier was sought only for the easiest path. In the semilocal functional, the easiest path takes 1.73 eV, and joining hops into one network in all three directions takes 1.93 eV, by a calculation that rests partly on structures which only the potential relaxed.", "For such a defect a potential can be much farther from DFT than for a simple ion in a salt. To the potential this lattice is squeezed, with a mean pressure of 3.9 GPa, which can shift its own values. PET-OMat learned the oxides and fluorides of Ni with a Hubbard U. PET-OMat takes no spins as input, and learned mostly from parallel ones.", "In the supercell the potential has 1.85 eV for the saddle that limits its own easiest path, and on the same structures, with no atom moved, a second potential, MACE-MPA-0, has 1.84 eV."]}, "run_times": {"this_property": ["PBEsol+U single point (44 atoms, 9 k-points, spin-polarised): 14 s on 4 vCPUs (AMD EPYC).", "HSE06 single point, 10 runs (spin-polarised): from 26 s (44 atoms, 9 k-points) to 2.6 min (87 atoms, 1 k-point, charged cell) on 16 vCPUs (AMD EPYC), summing to 19 min.", "r²SCAN+U single point, 13 runs (spin-polarised): from 16 s (44 atoms, 9 k-points) to 93 s (87 atoms, 1 k-point, charged cell) on 4 vCPUs, summing to 13 min.", "The learned potential PET-OMat, relaxations and nudged elastic bands for a vacancy's hops, then single points of the smaller cell in MACE-MPA-0 (87 atoms, at least 2 paths, minima and saddles relaxed again with 263 atoms): 6.8 min on 16 vCPUs (AMD EPYC).", "The learned potential PET-OMat, finite-difference Hessian to precondition DFT's steps, 3 runs (87 atoms): 75 to 80 s each on 4 vCPUs (AMD EPYC), summing to 3.9 min.", "Together these used 8.0 vCPU-hours."]}}